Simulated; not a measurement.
{"formula": "Cu3TaTe4", "space_group": "P-43m", "property": "point defect", "of": {"defect": "interstitial Cu"}, "method": {"name": "r²SCAN+rVV10 supercell at one k-point, searched from several starting structures in PBEsol, corrected for its size, and set against HSE06's band edges", "program": "VASP 6.6.1, with our DFT code for the band edges and the permittivity, and pydefect 0.10.1 for the correction", "known_error": "This sort of defect wasn't checked systematically, but donors' levels deeper than 0.1 eV were 0.4 eV from measured ones on average, and anion vacancies' 0.6 eV; formation energies were 0.5 eV off for Schottky and Frenkel pairs, nearly all in halides, and a like calculation of neutral oxygen vacancies was 0.8 eV off."}, "notes": ["Charges from +3 to −1 were calculated, in a supercell of 48 atoms whose images lie 10.2 Å apart. There, at one mean-value k-point, away from Γ, VASP relaxed nine defect structures with PBEsol, and then, with r²SCAN+rVV10, the best at each charge that the defect held. A relaxation stops, often at its first step in the second functional, once it is predicted to gain under 4 meV more in the first or 8 meV in the second, and that gain is counted. One that runs out of steps may have up to 50 meV left. The size correction (after Kumagai and Oba) uses a static permittivity of 9.2.", "Where Cu has a partly filled d or f shell, its levels are less sure, since r²SCAN misplaces such a shell.", "Each charge's spin was chosen at a k-point that splits degenerate levels, and in PBEsol unless another came close there, so a higher one may be the true one. Only its likeliest places were calculated, so a lower one may have been missed. Only the nearest neighbours are listed, so longer bonds may be left out.", "The remaining notes are on the crystal's structure and ground state.", "r²SCAN+rVV10 puts Cu's and Ag's filled d levels too high, so such a compound's gap is typically 0.6 to 1.1 eV too narrow, and can close."], "caution": "Some of these results are doubtful; see the notes after them.", "structure": {"cell": {"a": 5.903}, "sites": [["Cu", "3c", 0, 0.5, 0.5], ["Ta", "1b", 0.5, 0.5, 0.5], ["Te", "4e", 0.2409, 0.2409, 0.2409]], "relaxed_in": "r²SCAN+rVV10", "starting_structure": "a calculated one from the Materials Project"}, "values": {"host_band_gap_eV": 1.72, "stable_charges": [1, 0], "transition_levels": [{"charges": "+1/0", "above_valence_band_eV": 1.33, "below_conduction_band_eV": 0.38}], "formation_energy_with_fermi_level_at_valence_band_top_eV": {"+1": 0.0, "0": 1.33}, "formation_energy_with_fermi_level_in_mid_gap_eV": 0.86, "growth_for_these_energies": {"favours_the_defect": "most", "chemical_potentials_from_elements_at_0_K_eV": {"Cu": 0.0}, "in_equilibrium_with": ["elemental Cu"]}, "opposite_growth": {"chemical_potentials_from_elements_at_0_K_eV": {"Cu": -0.29}, "in_equilibrium_with": ["solid TaTe₄ from the Materials Project"], "adds_to_formation_energy_eV": 0.29}, "unpaired_electrons": {"+1": 0, "0": 1}}, "ground_state": {"method": "r²SCAN+rVV10", "program": "our DFT code", "energy_above_hull_meV_per_atom": 0, "magnetic_order": "none"}, "notes_on_the_results": {"notes": ["Aligned by the mean electrostatic potential, HSE06's valence-band top lies 0.35 eV below r²SCAN+rVV10's, and its conduction-band bottom 0.12 eV above r²SCAN+rVV10's, whose gap is 1.25 eV with the supercell's settings. These values leave out spin–orbit coupling, which narrows the ground state's gap by 0.09 eV. Unless it is said below, a deep level stays put while those edges move, so its depth changes by that edge's shift.", "At a charge of 0 the electron has a wide orbital made of the band's own states, so that electron's energy is counted from the conduction-band bottom, and moves with it from r²SCAN to HSE06.", "At a charge of +1, it has 3 Cu at 2.59 to 2.63 Å, 3 Te at 2.72 to 2.78 Å and 1 Ta at 2.87 Å. At a charge of 0, with one unpaired electron and 56% of the atoms' spin on four Ta and one Cu, it has 3 Cu at 2.60 to 2.62 Å, 3 Te at 2.74 Å and 1 Ta at 2.84 Å.", "The following capture's numbers are only for information, and aren't settled, since a carrier has a wide orbital, which so small a cell confines. At a charge of 0 the defect can capture a hole from the valence-band top, which frees 1.33 eV. The atoms then move, by 1.5 amu^½ Å in mass-weighted distance, and give 0.04 eV to phonons, so the emission peaks at 1.30 eV. They relax too little within the cell for the phonons' energy to be told from noise, but by a classical estimate the band is 0.10 eV wide at half its height at 300 K. As it came, that energy is 20 meV, for a Huang–Rhys factor of 1.8, which is only for information. The two states' parabolas cross 12.0 eV up, which is the classical barrier to capture without light. Any error in HSE06's gap passes into these energies.", "These further numbers aren't settled. A state at a charge of −1 isn't counted, since a carrier is too loosely held for this method to be trusted on its energy. If it is counted, then by r²SCAN+rVV10's own states, at +1, 0 and −1, (0/−1) lies 0.03 eV below the conduction-band bottom. A carrier in a wide orbital is counted from its band edge there, and moves with it from r²SCAN to HSE06. The energy of so spread an electron depends on the cell. At its one k-point, the perfect crystal's lowest empty level lies 0.08 eV above the conduction-band bottom."]}, "run_times": {"this_property": ["Our DFT code, r²SCAN single point, 2 runs (8 atoms): 6 s (54 k-points) and 14 s (256 k-points) on 4 vCPUs.", "Our DFT code, r²SCAN single point with band energies, 3 runs (8 atoms): from 7 s (5×5×5 k-mesh, bands at 4 k-points) to 19 s (54 k-points, bands at 29 k-points) on 4 vCPUs, summing to 38 s.", "Our DFT code, HSE06 single point with band energies (8 atoms, 5×5×5 k-mesh, bands at 6 k-points): 1.9 min on 16 vCPUs (Intel Xeon).", "Our DFT code, r²SCAN DFPT Γ-point phonons, permittivity and Born charges with their ground state (8 atoms, 5×5×5 k-mesh, further k-points of its own for the field's response): 22 s on 16 vCPUs (AMD EPYC).", "pydefect, finite-size charge corrections, 12 runs: 2 to 3 s each on 4 vCPUs, summing to 28 s.", "Its runs, timed or not, include those on the perfect crystal, and any on an element, but not those behind its hull of competing phases."]}}